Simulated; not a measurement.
{"material": "P4/mmm MnPt(101) on Pm-3m PrCd(111)", "family": "joints between two conductors", "design": {"substrate": "PrCd", "film": "MnPt", "fit": 1}, "method": "One abrupt interface between two stoichiometric slabs in vacuum, at 0 K, with the film strained to the substrate. Indices are on the axes of each space group's standard setting. Each crystal was relaxed beforehand in r²SCAN+rVV10 in VASP. The learned potential PET-MAD ranked its faces and endings, and with D3 chose the arrangement, and but for magnetic metals and some other magnets set the film's thinning and inner displacements and each slab's far face, which DFT holds as they are. r²SCAN+rVV10 in our DFT code (PAW, 480 eV, dipole correction) relaxed up to 6 Å on each side of the interface, and the same atoms of each slab alone, for up to three pairs of endings. The values are those of the pair with the highest work of separation less the cost of its two cuts, which is the potential's less what the bare slabs gain in DFT.", "check_against_measurements": {"summary": "The works were compared with published values for 30 pairs. The 6 pairs of solid elements, whose values rest on estimated surface energies, were 0.27 J/m² off (root mean square), but the 24 of a metal on a carbide, nitride or boride, mostly measured as liquid drops and then raised by 28% (the median by which the solid metals' calculated surface energies exceed their liquids' measured surface tensions), were 1.3 J/m² too high on average, and their differences hardly beat predicting none (1.15 against 1.26 J/m²). The work functions of 41 faces, nearly all of elements, were 0.31 eV off, and 0.11 eV too low on average. Works between other compounds, and the distance, are unchecked. About a fifth of the library was added after this comparison: most of its magnets, ordered alloys and semimetals, every crystal of over 24 atoms, and those with Pr, Nd or a noble gas.", "properties": {"work of separation": {"bar": "missed, with an error in a change of 1.18 J/m², against a bar of 0.45 and 1.44 for predicting no change", "least_change_taken_as_resolved": "1.45 J/m²"}, "contact potential": {"bar": "missed, with an error in a change of 0.41 eV, against a bar of 0.30 and 0.82 for predicting no change", "least_change_taken_as_resolved": "0.45 eV"}}}, "warnings": ["r²SCAN often makes a magnetic metal's moments too large, as it may MnPt's.", "The 4f electrons of Pr are held in the core, as for a trivalent atom, by pslibrary's PAW files with an added f projector that was set by agreement with VASP.", "Nothing tests how far the two crystals would react in time, or whether this interface could be grown. Other faces, endings or oxygen contents can give very different values."], "substrate": {"formula": "PrCd", "space_group": "Pm-3m", "lattice_lengths_A": [3.85, 3.85, 3.85], "face": "(111)", "cells_in_the_ending": 1, "outer_planes_before_relaxing": "Cd, Pr at 1.1 Å, Cd at 2.2 Å", "on_the_relaxed_bare_face": "each element's outermost atom lies at a depth of 0.0 Å for Cd and 0.9 Å for Pr", "bare_work_function_eV": 3.7}, "film": {"formula": "MnPt", "space_group": "P4/mmm", "lattice_lengths_A": [2.826, 2.826, 3.649], "face": "(101)", "cells_in_the_ending": 1, "outer_planes_before_relaxing": "Mn₂Pt₂, Mn₂Pt₂ at 2.2 Å", "on_the_relaxed_bare_face": "each element's outermost atom lies at a depth of 0.0 Å for Mn and 0.1 Å for Pt", "note": "The lattice lengths are the unstrained crystal's, and the bare levels the strained film's.", "bare_work_function_eV": 5.05}, "fit": "1 cell of MnPt(101) on 1 of PrCd(111), with [11-1] along [10-1], in 25.7 Å² and 36 atoms; the film is strained by +2.2% and −3.7% in the plane and +0.8% along its normal", "values": {"work_of_separation_J_per_m2": 2.72, "shortest_distance_across_A": 2.78, "contact_potential_eV": 1.35}, "standard_errors": {}, "definitions": {"work_of_separation_J_per_m2": "The energy to part the interface into two relaxed slabs, with the film still strained.", "shortest_distance_across_A": "The shortest distance between an atom of the substrate and one of the film.", "contact_potential_eV": "The film's work function less the substrate's, on the bare faces that join."}, "search": ["the learned potential PET-MAD, with D3's dispersion, relaxed 32 placings of 2 pairs of endings, and has a work of separation of 2.90 J/m² for this one", "PrCd ends, before relaxing and in one cell of its face, in Cd, Pr at 1.1 Å, Cd at 2.2 Å", "MnPt ends, before relaxing and in one cell of its face, in Mn₂Pt₂, Mn₂Pt₂ at 2.2 Å", "MnPt's (101) is (111) on the fcc-like axes that are often used for it", "the potential has no spin, and was given La in place of Pr and V in place of Mn", "in the search, magnetic MnPt kept its bulk's structure throughout"], "other_endings": ["in the same DFT with PrCd ending in Pr, Cd at 1.1 Å, Pr at 2.2 Å, which ranks 0.44 J/m² behind: contact potential +2.51 eV and work of separation 2.26 J/m², with a bare work function of 2.54 eV for PrCd and Mn–Pr nearest across (its joined cell's furthest atom, of Pr, moved 0.58 Å)"], "bonding": "shortest distance across 2.78 Å (Pt–Cd, the film's atom first); contacts within 1.17 times their covalent radii and 0.7 Å of both atoms' shortest: Pt–Cd 7.8 per nm² at 2.78 Å, Mn–Cd 3.9 per nm² at 2.83 Å, Pt–Pr 7.8 per nm² at 3.08–3.09 Å, Mn–Pr 3.9 per nm² at 3.28 Å", "magnetism": ["bulk MnPt is antiferromagnetic, with 4.0 µB on Mn, which came lowest from 6 collinear starts in VASP's r²SCAN before it was relaxed, by 72 meV for each magnetic atom; longer and non-collinear orders weren't tried, and the real crystal's may differ", "in our DFT code's spheres, which differ from VASP's, its magnetic atoms nearest the interface have 4.0 to 4.2 µB on Mn, against 4.2 µB on Mn at the bare face; inside the slab they have 4.0 µB on Mn", "MnPt's cells are counted as magnetic ones, and its slab's moments needn't cancel", "with spins started as in the bulk, the joined cell has 2.5 µB, and its parts 0.0"], "moments_of_the_structures_atoms_bohr_magnetons": [0.33, 0.04, 0.31, 0.01, 0.2, 0.02, 0.23, 0.01, 0.09, -0.01, -0.02, 0.01, 4.15, -0.0, -4.15, -0.0, 4.02, -0.0, -4.02, -0.0, 3.98, -0.0, -3.99, -0.0, 3.95, -0.01, -3.98, -0.01, 3.9, -0.03, -4.01, -0.03, 4.17, -0.01, -3.96, -0.01], "structure": {"cell_A": [[5.444, 0.0, 0.0], [-2.722, 4.715, 0.0], [0.0, 0.0, 40.32]], "symbols": "Pr Cd Pr Cd Pr Cd Pr Cd Pr Cd Pr Cd Mn Pt Mn Pt Mn Pt Mn Pt Mn Pt Mn Pt Mn Pt Mn Pt Mn Pt Mn Pt Mn Pt Mn Pt", "substrate_atoms": 12, "positions_from_the_learned_potential_A": [[2.72, 4.7, 7.39], [-0.0, 3.14, 8.44], [2.72, 1.57, 9.52], [2.72, 4.71, 10.63], [-0.0, 3.14, 11.81], [2.72, 1.57, 12.96], [-0.0, 0.0, 14.07], [0.01, 3.15, 15.32], [2.73, 1.6, 16.22], [-0.04, 0.07, 17.58], [0.01, 3.19, 18.97], [2.8, 1.58, 19.36], [2.08, 2.0, 32.93], [-0.65, 2.0, 32.93], [-2.01, 4.36, 32.93], [0.71, 4.36, 32.93], [-0.48, 3.48, 30.67], [2.25, 3.48, 30.67], [3.61, 1.12, 30.67], [0.88, 1.12, 30.67], [5.14, 0.24, 28.42], [2.41, 0.24, 28.42], [1.05, 2.59, 28.42], [3.78, 2.59, 28.42], [2.58, 1.71, 26.17], [-0.14, 1.71, 26.17], [-1.5, 4.07, 26.17], [1.22, 4.07, 26.17], [0.03, 3.18, 23.92], [2.75, 3.18, 23.92], [4.11, 0.83, 23.92], [1.39, 0.83, 23.92], [-2.52, 4.66, 21.66], [0.2, 4.66, 21.66], [1.56, 2.3, 21.66], [-1.16, 2.3, 21.66]], "relaxed_positions_A": [[2.72, 4.7, 7.39], [-0.0, 3.14, 8.44], [2.72, 1.57, 9.52], [2.72, 4.71, 10.63], [-0.0, 3.14, 11.81], [2.72, 1.57, 12.96], [0.0, 0.0, 14.07], [0.01, 3.15, 15.26], [2.75, 1.57, 16.22], [0.01, 0.02, 17.5], [0.04, 3.16, 18.92], [2.82, 1.56, 19.35], [2.15, 1.95, 32.87], [-0.57, 1.95, 32.87], [-1.94, 4.31, 32.87], [0.79, 4.31, 32.87], [-0.4, 3.42, 30.61], [2.32, 3.42, 30.61], [3.68, 1.07, 30.61], [0.96, 1.07, 30.61], [5.21, 0.18, 28.36], [2.49, 0.18, 28.36], [1.13, 2.54, 28.36], [3.85, 2.54, 28.36], [2.59, 1.69, 26.11], [-0.14, 1.7, 26.12], [-1.49, 4.05, 26.13], [1.23, 4.05, 26.12], [-0.01, 3.19, 23.85], [2.72, 3.2, 23.9], [4.09, 0.83, 23.86], [1.35, 0.83, 23.9], [-2.56, 4.67, 21.48], [0.15, 4.67, 21.62], [1.5, 2.32, 21.73], [-1.2, 2.32, 21.61]], "largest_force_eV_per_A": 0.037}, "run_times": ["structure search with the learned potential PET-MAD and D3 (36 atoms): 102 s on 16 vCPUs (AMD EPYC).", "r²SCAN+rVV10 relaxation of a slab in our DFT code, 4 runs (12 to 36 atoms): 29 to 458 s each on 16 vCPUs (AMD EPYC, Intel Xeon).", "r²SCAN+rVV10 single point of a slab in our DFT code, 5 runs (12 to 36 atoms): 16 to 425 s each on 16 vCPUs (AMD EPYC, Intel Xeon).", "r²SCAN+rVV10 relaxation of a slab in our DFT code (36 atoms): 1,220 s on 16 vCPUs (AMD EPYC)."]}